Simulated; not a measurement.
{"formula": "AgBr", "space_group": "Fm-3m", "property": "the elastic constants, and the bulk, shear and Young's moduli", "method": {"name": "small strains, starting from the crystal as relaxed in vdW-DF-cx", "program": "VASP 6.6.1", "run_in": "vdW-DF-cx", "as_run": ["VASP strained the relaxed crystal, in vdW-DF-cx."], "in_general": "The cell is strained slightly along each independent direction, its atoms are relaxed, and the elastic constants are read from the stresses, in the ground state's own method and magnetic order. The moduli are Hill's means for a dense polycrystal at 0 K. They say how a perfect crystal gives at first, and nothing of when it yields or breaks. Our DFT code, VASP or ABINIT gives the forces and stresses, and our own scripts fit the constants to them. Outside our DFT code they also relax the atoms, and they correct VASP's stress for its cutoff."}, "notes": ["VASP strained the relaxed crystal, in vdW-DF-cx."], "caution": "Some of these results are doubtful; see the notes after them.", "values": {"bulk_modulus_in_GPa": 50, "shear_modulus_in_GPa": 10, "Young's_modulus_in_GPa": 28}, "structure": {"cell": {"a": 5.708}, "sites": [["Ag", "4a", 0, 0, 0], ["Br", "4b", 0.5, 0.5, 0.5]], "relaxed_in": "vdW-DF-cx", "starting_structure": "a measured one from the Crystallography Open Database"}, "notes_on_the_results": {"notes": ["Elastic constants in GPa (atoms relaxed under strains of about 1%): C₁₁ = 77.7, C₁₂ = 35.7, C₄₄ = 5.8.", "A polycrystal, by Hill's mean: bulk modulus 49.7 GPa, shear modulus 10.0 GPa, Young's modulus 28.2 GPa, Poisson's ratio 0.41. The crystal is so anisotropic that the mean is only a rough guide, since Reuss's and Voigt's bounds put the shear modulus between 8.2 and 11.9 GPa."]}, "run_times": {"this_calculation": ["The learned potential PET-OMat, finite-difference Hessian to precondition DFT's relaxation, 2 runs (2 atoms): 1 s each on 4 vCPUs (AMD EPYC).", "VASP, vdW-DF-cx relaxation in a fixed cell for the elastic constants, 2 runs (2 atoms, 10×10×10 k-mesh, 1 step): 37 to 45 s each on 16 vCPUs (AMD EPYC).", "Together these used 22 vCPU-minutes."]}}